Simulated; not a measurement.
{"formula": "C12H8Br2GeN2", "space_group": "C2/c", "property": "band gap", "method": {"name": "HSE06, without phonons or spin–orbit coupling, but for the values that name the coupling", "program": "dft", "known_error": ""}, "notes": ["HSE06's band edges were sought on its k-mesh, at points where the ground state's bands lie at or near their edges, and where its own levels pointed to a narrower gap. So a place that symmetry doesn't fix is usually taken from those bands, and is only rough.", "Coordinates of k are in the reciprocal axes of the conventional cell."], "structure": {"cell": {"a": 11.124, "b": 14.456, "c": 7.247, "beta": 89.95}, "sites": [["N", "8f", 0.0597, 0.1735, 0.4082], ["H", "8f", 0.0632, 0.4893, 0.3907], ["H", "8f", 0.135, 0.1019, 0.6256], ["H", "8f", 0.1519, 0.3984, 0.6597], ["H", "8f", 0.1891, 0.2438, 0.8002], ["Ge", "4e", 0, 0.0606, 0.25], ["C", "8f", 0.032, 0.2567, 0.3345], ["C", "8f", 0.033, 0.4252, 0.3289], ["C", "8f", 0.0645, 0.3408, 0.4184], ["C", "8f", 0.1142, 0.1699, 0.5712], ["C", "8f", 0.1235, 0.3356, 0.5897], ["C", "8f", 0.1456, 0.2503, 0.6671], ["Br", "8f", 0.2, 0.0771, 0.0279]], "relaxed_in": "r²SCAN+rVV10", "starting_structure": "a measured one from the Crystallography Open Database"}, "values": {"band_gap_eV": 2.25, "gap_type": "indirect", "valence_top_at": "zone-boundary point k = (0.5, 0.5, 0)", "conduction_bottom_at": "zone-boundary point k = (0.5, 0.5, 0.5)", "least_direct_gap_eV": 2.34, "least_direct_gap_at": "near k = (0.7, 0, 0.34)", "band_gap_with_spin_orbit_eV": 2.23}, "ground_state": {"method": "r²SCAN+rVV10", "program": "dft", "energy_above_hull_meV_per_atom": 217, "band_gap_eV": 1.59, "magnetic_order": "none"}, "notes_on_the_results": {"notes": ["The gap with spin–orbit coupling is HSE06's, less the 0.02 eV that the coupling takes from the gap in r²SCAN on this structure."]}, "run_times": {"this_property": ["HSE06 single point with band energies (50 atoms, 16 k-points, bands at 1 k-point): 17 s on 32 vCPUs (Intel Xeon).", "r²SCAN single point (50 atoms, 16 k-points): 25 s on 4 vCPUs (Intel Xeon).", "r²SCAN single point (50 atoms, 64 k-points): 16 s on 16 vCPUs (Intel Xeon).", "r²SCAN single point with band energies, 2 runs (50 atoms, 16 k-points): 12 s (bands at 52 k-points) and 14 s (bands at 60 k-points) on 16 vCPUs (AMD EPYC).", "r²SCAN+SOC single point with band energies (50 atoms, 16 k-points, with a search for the band edges over many further k-points): 29 s on 16 vCPUs (Intel Xeon).", "Together these used 30 vCPU-minutes.", "Of these, the runs added for a study of the band edges with spin–orbit coupling (methods run: r²SCAN, r²SCAN+SOC) used 21 vCPU-minutes.", "A calculation may also rest on runs that weren't added for it."]}}